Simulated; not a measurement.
{"formula": "BaCa2MgAg4", "space_group": "R-3m", "property": "electric field gradients and quadrupole couplings", "method": {"name": "r²SCAN", "program": "dft", "known_error": "In our tests on 74 crystals, 83 quadrupole couplings of various elements lay typically 10% from the measured ones, and within 25% four times in five, though small ones can be far off."}, "notes": ["The gradients are for atoms at rest. Vzz is the tensor's principal value of largest size. A coupling is the size of eQVzz/h, for the isotope's tabulated quadrupole moment Q (Stone, IAEA, INDC(NDS)-0833, 2021). A site's number counts its element's sites in the structure's order."], "caution": "Some of these results are doubtful; see the notes after them.", "structure": {"cell": {"a": 5.115, "c": 28.934}, "sites": [["Ba", "3a", 0, 0, 0], ["Ca", "6c", 0, 0, 0.2315], ["Mg", "3b", 0, 0, 0.5], ["Ag", "6c", 0, 0, 0.1257], ["Ag", "6c", 0, 0, 0.4052]], "relaxed_in": "r²SCAN", "starting_structure": "a calculated one from the Alexandria database"}, "values": {"sites": {"Ba": {"Vzz_1e21_V_per_m2": -4.12, "asymmetry": 0.0, "isotope": "137Ba", "quadrupole_coupling_size_MHz": 23.5, "highest_NQR_line_MHz": 11.8}, "Ca": {"Vzz_1e21_V_per_m2": 2.97, "asymmetry": 0.0, "isotope": "43Ca", "quadrupole_coupling_size_MHz": 2.93, "highest_NQR_line_MHz": 0.628}, "Mg": {"Vzz_1e21_V_per_m2": -0.22, "asymmetry": 0.0, "Vzz_axis": "along c (towards a neighbouring Ag)", "isotope": "25Mg", "quadrupole_coupling_size_MHz": 1.07, "highest_NQR_line_MHz": 0.322}, "Ag1": {"Vzz_1e21_V_per_m2": 4.96, "asymmetry": 0.0}, "Ag2": {"Vzz_1e21_V_per_m2": -0.47, "asymmetry": 0.0}}}, "ground_state": {"method": "r²SCAN", "program": "dft", "energy_above_hull_meV_per_atom": 79, "magnetic_order": "none"}, "notes_on_the_results": {"notes": ["At Ba, Ca, Ag1 and Ag2, a coarser mesh of k-points may change the gradient by up to a quarter, or by 0.04 × 10²¹ V/m² where it is small."]}, "run_times": {"this_property": ["r²SCAN single point with electric field gradients, 2 runs (8 atoms): 15 s (1,323 k-points) and 18 s (2,048 k-points) on 16 vCPUs (AMD EPYC)."]}}